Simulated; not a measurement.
{"fragment": "Si2H6", "formula": "Si2H6", "face": "NbSi₂(10-12)", "about": "Part of a network of reactions for the thermal atomic layer deposition of NbSi2 on itself. The slab was cut from the crystal at rev-vdW-DF2's lattice (a = 4.810, c = 6.607 Å), and is 7.6 Å thick, with its lowest 52% of atoms held and Si outermost. In rev-vdW-DF2 it had the lowest surface energy, by only 1 to 3%, of 24 endings of 6 low-index faces that aren't polar, each in its smallest cell, at chemical potentials midway between those of the film's equilibria with its two neighbouring solids. In rev-vdW-DF2's tests of this slab with Cl, CO and an adatom, a finer k-mesh than the energies' moved an energy of adsorption by up to 0.006 eV (0.5%), a wider cell (where the site was the same) by 0.01 eV (1.0%), and more held layers by 0.03 eV (2.5%), where the percentages are of those energies' mean size.", "method": "Plane-wave PAW DFT. rev-vdW-DF2 made the structures and vibrations, from starts that learned potentials proposed, and r²SCAN+rVV10, optB88-vdW and RPBE are single points on those structures. optB88-vdW is close kin to rev-vdW-DF2, so their agreement shows little, and RPBE has no dispersion, so it binds large fragments too weakly. A star marks what is adsorbed. Each fragment is alone in its cell on a clean face, where a film that grows is crowded and rough. Energies are electronic, with no zero-point energy unless they say so. The slab is Nb27Si60, with its lowest 45 atoms held, in a cell of 1.53 nm² by 25 Å, with a dipole correction. Its k-mesh is 2×2 shifted for structures and 3×3 shifted for energies, which are extrapolated from a Gaussian smearing of 0.2 eV. Each energy had a search for lower electronic states. rev-vdW-DF2's also tested for a magnet, and the other methods have spin only where it found one. Free molecules and solids were relaxed in rev-vdW-DF2 too, in cells and meshes of their own, and each method has one cutoff for them and the slab. Atoms count as bonded within 1.22 times the sum of their covalent radii plus 0.1 Å, and hollows of different stacking aren't told apart. Wavenumbers are with the slab held still, so by the reduced mass the stretch of a bond to one of its atoms is too low, by up to about half where that atom is much the lighter.", "search": "The learned potential PET-MAD relaxed 40 starts, which were made by bringing the free molecule down onto the face, and as that could put its centre on the slab, 24 more that were docked. It then tried 16 changes to the lowest. Another learned potential relaxed 96 more starts. DFT relaxed 4 of the proposed structures.", "known_errors": ["Against 9 binding energies of H, O and small molecules on Ru, Rh and Ir, derived from measurements, the mean absolute error was 0.33 eV (29% of the mean size) in rev-vdW-DF2, 0.49 (43%) in r²SCAN+rVV10, 0.33 (29%) in optB88-vdW and 0.29 (25%) in RPBE. In rev-vdW-DF2, all of them were too strong. RPBE's error is mostly that of NH₃ and two alkanes, which it binds too weakly or not at all. In rev-vdW-DF2, 7 differences between them of over 0.2 eV (0.61 on average) were 25% off, and 100% had the right sign. So rev-vdW-DF2 missed our pass mark (0.2 eV and 25%, with differences under 50% off and 85% right in sign). Trends between faces are barely tested. No measured case had a halogen, a precursor or a large ligand, or was on Mo or a compound.", "A random 75 early fragments were searched again, about three times as hard and from another seed. In rev-vdW-DF2 that found a state over 0.1 eV lower (3% of a mean formation energy) in 6 of them, by at most 0.8 eV. The larger ones among them had had about 50 to 65 starts on PET-MAD, where later ones have 112."], "first_starts_that_became_something_else_on_PET-MAD": {"SiH3SiH2* + H*": 15}, "adsorption_energy_eV": {"reaction": "Si2H6(g) → Si2H6*", "rev-vdW-DF2": -0.98, "r²SCAN+rVV10": -1.0, "optB88-vdW": -0.82, "RPBE": -0.14, "range": "0.86 eV, 117% of their mean size (0.18 eV without RPBE)", "signs": "agree"}, "formation_energy_eV": {"reaction": "2 SiH4(g) → Si2H6* + H2(g)", "rev-vdW-DF2": -0.87, "r²SCAN+rVV10": -0.88, "optB88-vdW": -0.69, "RPBE": -0.02, "range": "0.86 eV, 140% of their mean size (0.19 eV without RPBE)", "signs": "too near zero to tell"}, "desorption": {"about": "Whole, by detailed balance with an ideal gas, assuming that every collision sticks with no barrier, on 15 sites a nm². It may react sooner. The adsorbate's atoms vibrate harmonically on a rigid slab, with imaginary modes and those under 50 cm⁻¹ raised to that, which understates the entropy of what is loosely bound.", "°C": [200, 300, 400], "rev-vdW-DF2_zero_point_change_on_adsorbing_eV": -0.03, "free_energy_of_adsorption_at_10_Pa_eV": {"rev-vdW-DF2": [0.22, 0.47, 0.72], "r²SCAN+rVV10": [0.2, 0.45, 0.7], "optB88-vdW": [0.38, 0.63, 0.88]}, "log10_rate_constant_per_s": {"rev-vdW-DF2": [6.3, 8.1, 9.3], "r²SCAN+rVV10": [6.1, 7.9, 9.1], "optB88-vdW": [8.0, 9.5, 10.5], "range": [1.9, 1.6, 1.4]}, "unbound_at_this_structure_or_too_weakly_bound_for_a_rate_in": ["RPBE"]}, "in_rev-vdW-DF2": {"bonded": "Si to 2 Nb and 1 Si; H to 1 Nb (×2)", "bonds_to_the_slab_Å": {"Si5–Si(s)": [2.67], "Si5–Nb(s)": [2.69, 2.8], "H7–Nb(s)": [1.94], "H8–Nb(s)": [1.89]}, "own_bonds_Å": {"Si1–H2": 1.5, "Si1–H3": 1.5, "Si1–H4": 1.49, "Si1–Si5": 2.38, "Si5–H6": 1.52, "Si5–H7": 1.67, "Si5–H8": 1.77}, "bader_charge_e": -0.51, "bader_charges_e": {"Si1": 1.96, "H2": -0.65, "H3": -0.64, "H4": -0.65, "Si5": 1.16, "H6": -0.63, "H7": -0.58, "H8": -0.48}, "work_function_eV": {"clean": 4.98, "with_it": 4.86}, "d_band_centre_of_the_bonded_atoms_when_clean_eV": 0.62, "largest_move_of_a_slab_atom_Å": 0.13, "wavenumbers_cm-1": "64 73 129 149 155 213 412 423 470 477 521 663 686 832 854 891 911 1238 1328 1445 2002 2123 2136 2152", "structure_Å": "Si1 0.00 0.00 2.87; H2 -1.18 0.91 2.74; H3 0.59 0.18 4.23; H4 -0.45 -1.41 2.72; Si5 1.71 0.61 1.33; H6 2.71 1.30 2.24; H7 2.63 -0.78 1.28; H8 1.15 2.19 0.75; Nb(s) 1.44 1.78 -1.08; Nb(s) 2.79 -1.07 -0.63; Si(s) 3.89 1.35 -0.03"}, "doubts": ["Some of these results are doubtful; see the notes after them."], "notes_on_the_results": {"doubts": ["In DFT 2 of its 4 starts didn't stay whole, and the lowest of those became SiH3SiH2* + H*, so this minimum may be a high and short-lived one, whose energy is no guide to how strongly the face binds it."]}, "run_times": ["a search for a fragment's poses with the learned potential PET-MAD (95 atoms): 325 s on 16 vCPUs (AMD EPYC).", "relaxations with a learned potential, and not DFT (95 atoms): 18 s on one shared H100.", "rev-vdW-DF2 relaxation of a slab, 5 runs (87 to 95 atoms): 33 to 197 s each on 16 vCPUs (AMD EPYC).", "rev-vdW-DF2 single point on a slab, with a search for lower electronic states, 3 runs (87 to 95 atoms): 16 to 273 s each on 16 vCPUs (AMD EPYC).", "r²SCAN+rVV10 single point on a slab, with a search for lower electronic states, 2 runs (87 to 95 atoms): 89 to 179 s each on 16 vCPUs (AMD EPYC).", "optB88-vdW single point on a slab, with a search for lower electronic states, 2 runs (87 to 95 atoms): 48 to 67 s each on 16 vCPUs (AMD EPYC).", "RPBE single point on a slab, with a search for lower electronic states, 2 runs (87 to 95 atoms): 24 to 59 s each on 16 vCPUs (AMD EPYC).", "rev-vdW-DF2 force constants of an adsorbate by finite differences in the DFT code, 2 runs (95 atoms): 346 to 417 s each on 16 vCPUs (AMD EPYC)."]}